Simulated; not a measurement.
{"material": "amorphous BLaO₃ on GaSb", "family": "amorphous insulators on silicon, germanium and other cubic channels", "design": {"channel": "GaSb", "host": "La", "guest": "B", "share": 0.5, "nitrogen": 0}, "what": "one periodic stack of amorphous BLaO₃ and GaSb(001), with two interfaces", "formula": "Ga48La32B32O108Sb40", "method": "A stack is periodic, with two abrupt interfaces on GaSb(001), and has no native oxide, interlayer, hydrogen or fixed charge. Both of the channel's faces end in Ga. The insulator has just enough extra anions to take the electrons of the faces' cut bonds. The insulator was melted and quenched between the faces by the learned potential PET-MAD, with every mass set to 25 u, under restraints that keep the channel whole, its back bonds free of anions, the anions apart and the film unpolarised. Then r²SCAN relaxed it for up to about eight steps at one k-point, with the channel's inner planes held, and lined up the two sides by the potentials at their atoms. The insulator's edges are medians over 6 cells of the glass alone, which PET-MAD quenched and r²SCAN relaxed. They are from PBE0 with 1/ε∞ of exact exchange, in one snapshot of PET-MAD's zero-point and 300 K vibrations. The channel's edges are HSE06's at r²SCAN's lattice, with the valence edge raised as spin–orbit coupling raises r²SCAN's. The code is our DFT code, but for the channel's lattice and spin–orbit shift and the glass's ε∞, which are VASP's.", "check_against_measurements": {"summary": "This method failed its check, against internal photoemission from one group on 12 channels and photoemission from seven groups on silicon. Between channels, a change in the insulator's conduction edge over the channel's valence edge was 0.68 eV off (root mean square), where 0.5 was allowed and predicting no change gives 0.70. A change of insulator was 0.69 eV off for electrons, against 0.64, and 0.87 for holes, against 0.92. Without silica, both were about twice as far off as predicting no change. Against internal photoemission, the conduction edges of insulators other than silica lay 0.5 eV too low on silicon, on average, and 0.5 eV too high on germanium. Barriers for holes were 0.7 eV too high on average, and Al₂O₃'s and HfO₂'s on silicon 0.9 to 2.3 eV too high. Nine of the alloy channels weren't compared, SiGe among them. The channel's gap, which the barrier for electrons subtracts, is unchecked, as are the density, the permittivity and the bonds.", "properties": {}}, "caveats": ["The potential feels no long-range field, and it sets where the ions near the interface end up, and so the interface's dipole. Melting eight pairs again in r²SCAN moved their mean barriers by up to 0.7 eV, and the standard errors leave that out.", "A stack has a gap if r²SCAN gives it over 0.3 eV at its one k-point. The others are averaged in, and the mean is unsound if they are the majority.", "By our own rule, a cell is partly crystallised if its cations' strongest Bragg peak is over half a perfect crystal's. Glassy ones have 0.15 to 0.4 of it, and some lie between.", "The hybrid's gaps of these glasses can miss those of real films by about 2 eV either way. Silica's is 9.9 eV against a measured 8.9 (Afanas'ev and Stesmans, 2000)."], "this_stack": {"electron_barrier_ev": 2.881, "hole_barrier_ev": 3.375, "r2scan_gap_at_one_k_point_ev": 1.244}, "mean_of_all_stacks": {"electron_barrier_ev": 3.051, "hole_barrier_ev": 3.205, "percent_with_a_gap": 90.0}, "partly_crystallised": false, "strongest_bragg_peak_of_the_cations": 0.129, "mean_atom_of_the_channel_faces": {"bonds_to_insulator_anions": 2.062, "bonds_to_insulator_cations": 0.062, "bonds_along_the_face": 0.0, "share_with_under_four_bonds": 0.0}, "largest_force_left_ev_angstrom": 0.109, "quench_ps": 14.1, "structure_from_learned_potential": {"lattice_angstrom": [[12.272, 0.0, 0.0], [0.0, 12.272, 0.0], [0.0, 0.0, 34.065]], "sites_fractional": [["Ga", 0.0282, 0.0204, 0.4529], ["Ga", 0.229, 0.2177, 0.4514], ["Ga", 0.9732, 0.4844, 0.4539], ["Ga", 0.2545, 0.7725, 0.4416], ["Ga", 0.4526, 0.9571, 0.4503], ["Ga", 0.7742, 0.2891, 0.4526], ["Ga", 0.4713, 0.4997, 0.452], ["Ga", 0.7709, 0.758, 0.4514], ["Sb", 0.1202, 0.3707, 0.4106], ["Sb", 0.3735, 0.1193, 0.4051], ["Sb", 0.1182, 0.8868, 0.4005], ["Sb", 0.3722, 0.6299, 0.4026], ["Sb", 0.6191, 0.3829, 0.4087], ["Sb", 0.8766, 0.1321, 0.4115], ["Sb", 0.6203, 0.8701, 0.4099], ["Sb", 0.8798, 0.6252, 0.4048], ["Ga", 0.9996, 0.2494, 0.3621], ["Ga", 0.2509, 0.0034, 0.3583], ["Ga", 0.0002, 0.7501, 0.3593], ["Ga", 0.2447, 0.4964, 0.3618], ["Ga", 0.501, 0.2505, 0.3619], ["Ga", 0.7479, 0.0014, 0.3642], ["Ga", 0.5047, 0.7507, 0.36], ["Ga", 0.7473, 0.5023, 0.3614], ["Sb", 0.125, 0.125, 0.3152], ["Sb", 0.375, 0.375, 0.3152], ["Sb", 0.125, 0.625, 0.3152], ["Sb", 0.375, 0.875, 0.3152], ["Sb", 0.625, 0.125, 0.3152], ["Sb", 0.875, 0.375, 0.3152], ["Sb", 0.625, 0.625, 0.3152], ["Sb", 0.875, 0.875, 0.3152], ["Ga", 0.0, 0.0, 0.2702], ["Ga", 0.25, 0.25, 0.2702], ["Ga", 0.0, 0.5, 0.2702], ["Ga", 0.25, 0.75, 0.2702], ["Ga", 0.5, 0.0, 0.2702], ["Ga", 0.75, 0.25, 0.2702], ["Ga", 0.5, 0.5, 0.2702], ["Ga", 0.75, 0.75, 0.2702], ["Sb", 0.125, 0.375, 0.2252], ["Sb", 0.375, 0.125, 0.2252], ["Sb", 0.125, 0.875, 0.2252], ["Sb", 0.375, 0.625, 0.2252], ["Sb", 0.625, 0.375, 0.2252], ["Sb", 0.875, 0.125, 0.2252], ["Sb", 0.625, 0.875, 0.2252], ["Sb", 0.875, 0.625, 0.2252], ["Ga", 0.0, 0.25, 0.1801], ["Ga", 0.25, 0.0, 0.1801], ["Ga", 0.0, 0.75, 0.1801], ["Ga", 0.25, 0.5, 0.1801], ["Ga", 0.5, 0.25, 0.1801], ["Ga", 0.75, 0.0, 0.1801], ["Ga", 0.5, 0.75, 0.1801], ["Ga", 0.75, 0.5, 0.1801], ["Sb", 0.125, 0.125, 0.1351], ["Sb", 0.375, 0.375, 0.1351], ["Sb", 0.125, 0.625, 0.1351], ["Sb", 0.375, 0.875, 0.1351], ["Sb", 0.625, 0.125, 0.1351], ["Sb", 0.875, 0.375, 0.1351], ["Sb", 0.625, 0.625, 0.1351], ["Sb", 0.875, 0.875, 0.1351], ["Ga", 0.0004, 0.0026, 0.0891], ["Ga", 0.2529, 0.2462, 0.0878], ["Ga", 0.0015, 0.4961, 0.0917], ["Ga", 0.2461, 0.7542, 0.0925], ["Ga", 0.5022, 0.9964, 0.0903], ["Ga", 0.7481, 0.2542, 0.0882], ["Ga", 0.5054, 0.4927, 0.0893], ["Ga", 0.7532, 0.746, 0.091], ["Sb", 0.1141, 0.3687, 0.0447], ["Sb", 0.3886, 0.1196, 0.0413], ["Sb", 0.1329, 0.8792, 0.0443], ["Sb", 0.3832, 0.6373, 0.0514], ["Sb", 0.6301, 0.3777, 0.0376], ["Sb", 0.8795, 0.1331, 0.0438], ["Sb", 0.6301, 0.8695, 0.0469], ["Sb", 0.8784, 0.6198, 0.0468], ["Ga", 0.9639, 0.2783, 0.9925], ["Ga", 0.2871, 0.9692, 0.9982], ["Ga", 0.0128, 0.7393, 0.0051], ["Ga", 0.2243, 0.5353, 0.0186], ["Ga", 0.5442, 0.2058, 0.9936], ["Ga", 0.7415, 0.0131, 0.0044], ["Ga", 0.5092, 0.7465, 0.9991], ["Ga", 0.7836, 0.4934, 0.9934], ["O", 0.481, 0.4458, 0.7754], ["O", 0.7891, 0.7979, 0.9173], ["O", 0.6891, 0.2206, 0.4894], ["O", 0.5508, 0.0949, 0.7648], ["La", 0.4619, 0.7419, 0.8122], ["O", 0.5915, 0.7858, 0.5944], ["O", 0.4153, 0.8749, 0.7648], ["O", 0.0929, 0.8739, 0.8976], ["La", 0.0146, 0.3717, 0.6731], ["B", 0.4801, 0.0937, 0.5193], ["B", 0.9524, 0.2038, 0.5989], ["O", 0.7258, 0.9785, 0.8425], ["La", 0.7499, 0.3598, 0.9075], ["O", 0.2358, 0.6533, 0.8791], ["B", 0.8927, 0.194, 0.8548], ["O", 0.3521, 0.3717, 0.5511], ["O", 0.9, 0.4312, 0.8792], ["La", 0.4058, 0.2163, 0.5923], ["O", 0.1488, 0.6794, 0.4618], ["B", 0.8545, 0.5154, 0.6038], ["B", 0.3709, 0.474, 0.775], ["O", 0.2712, 0.0135, 0.8667], ["B", 0.4829, 0.7874, 0.6072], ["La", 0.2793, 0.8416, 0.9029], ["O", 0.6713, 0.3444, 0.8438], ["B", 0.9009, 0.8886, 0.5847], ["B", 0.104, 0.2862, 0.7447], ["O", 0.582, 0.7526, 0.5259], ["O", 0.0313, 0.2354, 0.9484], ["La", 0.1479, 0.0976, 0.6623], ["O", 0.1981, 0.7096, 0.695], ["B", 0.1676, 0.5036, 0.6255], ["La", 0.0973, 0.0848, 0.9142], ["O", 0.5158, 0.5941, 0.4938], ["La", 0.504, 0.4276, 0.8456], ["B", 0.4748, 0.8942, 0.9504], ["B", 0.5498, 0.4323, 0.6567], ["B", 0.8219, 0.977, 0.6853], ["O", 0.5177, 0.0318, 0.4902], ["B", 0.6723, 0.8837, 0.8332], ["O", 0.4525, 0.9675, 0.9225], ["O", 0.9341, 0.7771, 0.9611], ["La", 0.1526, 0.6277, 0.8138], ["O", 0.8122, 0.1812, 0.8817], ["La", 0.6614, 0.1656, 0.8243], ["B", 0.1343, 0.6142, 0.4928], ["O", 0.0411, 0.2352, 0.6141], ["O", 0.9703, 0.1685, 0.6869], ["B", 0.1015, 0.9303, 0.5865], ["O", 0.0937, 0.781, 0.7767], ["O", 0.9011, 0.7152, 0.7296], ["O", 0.795, 0.0826, 0.6752], ["O", 0.8736, 0.6036, 0.5808], ["O", 0.9005, 0.8451, 0.5467], ["O", 0.7614, 0.5452, 0.793], ["O", 0.5046, 0.3559, 0.6327], ["O", 0.0799, 0.0052, 0.7305], ["La", 0.262, 0.7958, 0.6362], ["O", 0.5023, 0.4747, 0.6883], ["La", 0.8598, 0.7455, 0.6623], ["B", 0.3362, 0.6072, 0.8848], ["La", 0.3711, 0.5638, 0.5513], ["O", 0.5977, 0.8394, 0.8595], ["B", 0.035, 0.8498, 0.8647], ["La", 0.7562, 0.4953, 0.5302], ["O", 0.8518, 0.3669, 0.9763], ["O", 0.8165, 0.9403, 0.9632], ["O", 0.2368, 0.9356, 0.676], ["La", 0.615, 0.5518, 0.7432], ["O", 0.1436, 0.8328, 0.5727], ["O", 0.2017, 0.444, 0.6567], ["B", 0.9255, 0.8805, 0.5087], ["O", 0.4236, 0.2498, 0.8376], ["O", 0.171, 0.0163, 0.5891], ["La", 0.904, 0.7933, 0.7954], ["B", 0.6065, 0.7121, 0.563], ["O", 0.5412, 0.0471, 0.6969], ["O", 0.5713, 0.839, 0.9514], ["O", 0.8614, 0.1727, 0.586], ["B", 0.8658, 0.1771, 0.677], ["O", 0.0702, 0.5394, 0.9294], ["O", 0.2314, 0.0193, 0.7982], ["O", 0.0137, 0.3523, 0.744], ["O", 0.1499, 0.0988, 0.4722], ["O", 0.3527, 0.4969, 0.8898], ["O", 0.3319, 0.8775, 0.4724], ["O", 0.2949, 0.2047, 0.6438], ["O", 0.0042, 0.1907, 0.8625], ["La", 0.6234, 0.6712, 0.9078], ["B", 0.2634, 0.9611, 0.831], ["O", 0.6437, 0.1004, 0.9757], ["La", 0.0615, 0.6453, 0.5729], ["La", 0.0966, 0.3668, 0.8935], ["O", 0.0569, 0.7153, 0.6473], ["O", 0.2848, 0.8498, 0.8311], ["B", 0.9756, 0.971, 0.7271], ["O", 0.0815, 0.4644, 0.8343], ["B", 0.7144, 0.5942, 0.8252], ["La", 0.3312, 0.2047, 0.7844], ["O", 0.6483, 0.3385, 0.5437], ["O", 0.2048, 0.6137, 0.5245], ["O", 0.3413, 0.5701, 0.7942], ["B", 0.5085, 0.1144, 0.7274], ["La", 0.9198, 0.4208, 0.8061], ["O", 0.5803, 0.4706, 0.9078], ["La", 0.5852, 0.8957, 0.7413], ["O", 0.0591, 0.4934, 0.6146], ["O", 0.5258, 0.6267, 0.9681], ["La", 0.7024, 0.2756, 0.6112], ["O", 0.037, 0.5977, 0.7038], ["O", 0.6992, 0.6515, 0.4833], ["O", 0.5468, 0.7073, 0.7508], ["O", 0.9305, 0.9436, 0.6899], ["O", 0.5784, 0.1332, 0.6094], ["B", 0.1428, 0.5627, 0.9569], ["O", 0.6896, 0.8356, 0.7972], ["O", 0.4243, 0.6805, 0.8855], ["O", 0.3015, 0.3994, 0.7588], ["O", 0.8303, 0.4177, 0.5881], ["O", 0.0082, 0.7421, 0.8548], ["B", 0.7314, 0.5379, 0.659], ["O", 0.8401, 0.533, 0.6449], ["O", 0.5307, 0.1928, 0.5297], ["O", 0.8547, 0.4054, 0.4758], ["O", 0.8679, 0.2071, 0.8148], ["O", 0.4072, 0.7211, 0.5907], ["O", 0.4568, 0.8602, 0.6359], ["O", 0.4285, 0.1933, 0.7237], ["La", 0.0294, 0.0831, 0.798], ["La", 0.2302, 0.8715, 0.744], ["La", 0.6669, 0.9882, 0.9097], ["O", 0.0372, 0.5547, 0.498], ["O", 0.8649, 0.8471, 0.4779], ["O", 0.9088, 0.9647, 0.759], ["O", 0.5791, 0.1282, 0.8817], ["B", 0.1004, 0.6745, 0.6822], ["B", 0.8452, 0.8385, 0.9485], ["O", 0.7419, 0.9003, 0.6878], ["La", 0.2303, 0.9857, 0.5208], ["O", 0.0139, 0.9491, 0.5025], ["O", 0.8191, 0.8718, 0.6101], ["La", 0.6162, 0.9764, 0.636], ["O", 0.2392, 0.5052, 0.9633], ["O", 0.8223, 0.2748, 0.6663], ["O", 0.3971, 0.8572, 0.9783], ["O", 0.3713, 0.4376, 0.4868], ["O", 0.9847, 0.5869, 0.7725], ["O", 0.125, 0.6377, 0.9879], ["La", 0.9119, 0.6275, 0.9037], ["O", 0.6015, 0.5999, 0.8288], ["O", 0.1603, 0.2672, 0.7095], ["La", 0.3947, 0.1538, 0.8995], ["O", 0.3906, 0.0683, 0.5423], ["O", 0.4704, 0.2698, 0.9525], ["La", 0.3407, 0.345, 0.689], ["O", 0.2308, 0.5796, 0.6052], ["O", 0.2174, 0.2243, 0.8989], ["O", 0.1366, 0.2324, 0.7781], ["O", 0.9989, 0.9311, 0.84], ["La", 0.4421, 0.4623, 0.9519], ["B", 0.5978, 0.6676, 0.4993], ["B", 0.6254, 0.251, 0.5195], ["O", 0.7767, 0.6395, 0.8543], ["O", 0.6324, 0.6067, 0.5676], ["B", 0.9753, 0.6333, 0.7367], ["O", 0.7689, 0.5559, 0.9443], ["O", 0.2902, 0.2597, 0.4987], ["O", 0.7078, 0.6217, 0.6821], ["B", 0.3384, 0.3529, 0.5112], ["O", 0.6625, 0.4549, 0.6477], ["O", 0.9944, 0.9418, 0.5982], ["O", 0.2326, 0.9981, 0.9503]]}, "structure_after_r2scan": {"lattice_angstrom": [[12.272, 0.0, 0.0], [0.0, 12.272, 0.0], [0.0, 0.0, 34.065]], "sites_fractional": [["Ga", 0.0308, 0.0229, 0.4518], ["Ga", 0.2324, 0.22, 0.4507], ["Ga", 0.9802, 0.4847, 0.4528], ["Ga", 0.2598, 0.7732, 0.4398], ["Ga", 0.459, 0.9566, 0.4498], ["Ga", 0.7779, 0.2894, 0.4506], ["Ga", 0.4733, 0.5069, 0.4518], ["Ga", 0.7723, 0.761, 0.4514], ["Sb", 0.1228, 0.3704, 0.4097], ["Sb", 0.3768, 0.1194, 0.4054], ["Sb", 0.1206, 0.8881, 0.4002], ["Sb", 0.3756, 0.6314, 0.4007], ["Sb", 0.6205, 0.3869, 0.409], ["Sb", 0.8799, 0.1333, 0.4107], ["Sb", 0.6243, 0.871, 0.4093], ["Sb", 0.8821, 0.6273, 0.4054], ["Ga", 0.0015, 0.2502, 0.3612], ["Ga", 0.2529, 0.0058, 0.3581], ["Ga", 0.0015, 0.7511, 0.3593], ["Ga", 0.2459, 0.4972, 0.3614], ["Ga", 0.5024, 0.252, 0.3621], ["Ga", 0.75, 0.0032, 0.3638], ["Ga", 0.5082, 0.7529, 0.3591], ["Ga", 0.749, 0.5053, 0.3615], ["Sb", 0.125, 0.125, 0.3152], ["Sb", 0.375, 0.375, 0.3152], ["Sb", 0.125, 0.625, 0.3152], ["Sb", 0.375, 0.875, 0.3152], ["Sb", 0.625, 0.125, 0.3152], ["Sb", 0.875, 0.375, 0.3152], ["Sb", 0.625, 0.625, 0.3152], ["Sb", 0.875, 0.875, 0.3152], ["Ga", 0.0, 0.0, 0.2702], ["Ga", 0.25, 0.25, 0.2702], ["Ga", 0.0, 0.5, 0.2702], ["Ga", 0.25, 0.75, 0.2702], ["Ga", 0.5, 0.0, 0.2702], ["Ga", 0.75, 0.25, 0.2702], ["Ga", 0.5, 0.5, 0.2702], ["Ga", 0.75, 0.75, 0.2702], ["Sb", 0.125, 0.375, 0.2252], ["Sb", 0.375, 0.125, 0.2252], ["Sb", 0.125, 0.875, 0.2252], ["Sb", 0.375, 0.625, 0.2252], ["Sb", 0.625, 0.375, 0.2252], ["Sb", 0.875, 0.125, 0.2252], ["Sb", 0.625, 0.875, 0.2252], ["Sb", 0.875, 0.625, 0.2252], ["Ga", 0.0, 0.25, 0.1801], ["Ga", 0.25, 0.0, 0.1801], ["Ga", 0.0, 0.75, 0.1801], ["Ga", 0.25, 0.5, 0.1801], ["Ga", 0.5, 0.25, 0.1801], ["Ga", 0.75, 0.0, 0.1801], ["Ga", 0.5, 0.75, 0.1801], ["Ga", 0.75, 0.5, 0.1801], ["Sb", 0.125, 0.125, 0.1351], ["Sb", 0.375, 0.375, 0.1351], ["Sb", 0.125, 0.625, 0.1351], ["Sb", 0.375, 0.875, 0.1351], ["Sb", 0.625, 0.125, 0.1351], ["Sb", 0.875, 0.375, 0.1351], ["Sb", 0.625, 0.625, 0.1351], ["Sb", 0.875, 0.875, 0.1351], ["Ga", 0.0012, 0.0024, 0.0882], ["Ga", 0.2535, 0.2452, 0.0876], ["Ga", 0.0006, 0.4961, 0.0914], ["Ga", 0.2455, 0.7548, 0.0918], ["Ga", 0.5026, 0.9958, 0.0899], ["Ga", 0.7492, 0.2533, 0.0875], ["Ga", 0.506, 0.4914, 0.0886], ["Ga", 0.7525, 0.7463, 0.0906], ["Sb", 0.1109, 0.3647, 0.0445], ["Sb", 0.3884, 0.1186, 0.0407], ["Sb", 0.1311, 0.8776, 0.0424], ["Sb", 0.3807, 0.6337, 0.0506], ["Sb", 0.6298, 0.375, 0.0366], ["Sb", 0.879, 0.1313, 0.0425], ["Sb", 0.6266, 0.8659, 0.0459], ["Sb", 0.874, 0.6164, 0.0458], ["Ga", 0.9627, 0.2779, 0.9907], ["Ga", 0.2861, 0.9709, 0.9967], ["Ga", 0.0089, 0.7349, 0.0046], ["Ga", 0.222, 0.5297, 0.0185], ["Ga", 0.5442, 0.2029, 0.9922], ["Ga", 0.7393, 0.0089, 0.004], ["Ga", 0.5032, 0.742, 0.9978], ["Ga", 0.7812, 0.4904, 0.9909], ["O", 0.4744, 0.4667, 0.7739], ["O", 0.7829, 0.7916, 0.9173], ["O", 0.6944, 0.2178, 0.4869], ["O", 0.5478, 0.0945, 0.7606], ["La", 0.4604, 0.7415, 0.8081], ["O", 0.5996, 0.7807, 0.5967], ["O", 0.3984, 0.8663, 0.7582], ["O", 0.0978, 0.8777, 0.9001], ["La", 0.0108, 0.3728, 0.6693], ["B", 0.4856, 0.095, 0.5162], ["B", 0.9526, 0.2074, 0.5948], ["O", 0.736, 0.9574, 0.8411], ["La", 0.7437, 0.355, 0.9057], ["O", 0.2309, 0.6563, 0.8786], ["B", 0.8913, 0.197, 0.8539], ["O", 0.3545, 0.3789, 0.5495], ["O", 0.8871, 0.4334, 0.8763], ["La", 0.4024, 0.2183, 0.5888], ["O", 0.1551, 0.6764, 0.4583], ["B", 0.8537, 0.5189, 0.5974], ["B", 0.3621, 0.4863, 0.7726], ["O", 0.2754, 0.0128, 0.8647], ["B", 0.4951, 0.7761, 0.6132], ["La", 0.2828, 0.8426, 0.901], ["O", 0.6622, 0.3325, 0.8426], ["B", 0.9133, 0.8915, 0.5858], ["B", 0.1003, 0.2921, 0.7419], ["O", 0.5822, 0.7574, 0.5276], ["O", 0.0332, 0.238, 0.947], ["La", 0.1476, 0.1002, 0.6597], ["O", 0.1858, 0.7096, 0.6962], ["B", 0.163, 0.5106, 0.624], ["La", 0.1001, 0.0871, 0.9123], ["O", 0.5094, 0.6065, 0.4928], ["La", 0.504, 0.4284, 0.8426], ["B", 0.474, 0.8938, 0.9505], ["B", 0.5474, 0.435, 0.6515], ["B", 0.8158, 0.9838, 0.684], ["O", 0.5286, 0.029, 0.4891], ["B", 0.6556, 0.8828, 0.8323], ["O", 0.4554, 0.9692, 0.9232], ["O", 0.9305, 0.7684, 0.9599], ["La", 0.143, 0.6396, 0.8134], ["O", 0.8117, 0.177, 0.8807], ["La", 0.6642, 0.1565, 0.821], ["B", 0.1399, 0.6172, 0.4909], ["O", 0.041, 0.2414, 0.6095], ["O", 0.9672, 0.1727, 0.6811], ["B", 0.112, 0.9378, 0.5865], ["O", 0.0741, 0.795, 0.7773], ["O", 0.8725, 0.7252, 0.7358], ["O", 0.79, 0.0884, 0.672], ["O", 0.8784, 0.5988, 0.5713], ["O", 0.9162, 0.8444, 0.5479], ["O", 0.7469, 0.5295, 0.7914], ["O", 0.5022, 0.3588, 0.6275], ["O", 0.0743, 0.0167, 0.7294], ["La", 0.2659, 0.7888, 0.6383], ["O", 0.5, 0.4745, 0.6838], ["La", 0.8573, 0.7504, 0.6655], ["B", 0.3309, 0.6073, 0.8823], ["La", 0.3718, 0.5698, 0.551], ["O", 0.5888, 0.8406, 0.8613], ["B", 0.0356, 0.8604, 0.8676], ["La", 0.7589, 0.4978, 0.5249], ["O", 0.8485, 0.3631, 0.9744], ["O", 0.8145, 0.9328, 0.9636], ["O", 0.2303, 0.9357, 0.6733], ["La", 0.6149, 0.5495, 0.7378], ["O", 0.1558, 0.8394, 0.5746], ["O", 0.1962, 0.4497, 0.655], ["B", 0.9313, 0.881, 0.5091], ["O", 0.4197, 0.2523, 0.835], ["O", 0.1779, 0.0271, 0.5861], ["La", 0.8911, 0.8147, 0.8004], ["B", 0.6102, 0.7117, 0.5636], ["O", 0.5351, 0.056, 0.6919], ["O", 0.5683, 0.8347, 0.9519], ["O", 0.8608, 0.1754, 0.583], ["B", 0.8614, 0.1819, 0.6727], ["O", 0.0609, 0.5372, 0.9304], ["O", 0.2314, 0.0236, 0.7966], ["O", 0.0095, 0.3575, 0.7402], ["O", 0.1515, 0.1021, 0.4707], ["O", 0.3456, 0.4965, 0.8871], ["O", 0.3376, 0.877, 0.471], ["O", 0.2938, 0.2093, 0.6412], ["O", 0.0029, 0.2008, 0.8616], ["La", 0.6172, 0.6694, 0.9061], ["B", 0.2636, 0.9622, 0.8286], ["O", 0.644, 0.0973, 0.9748], ["La", 0.0606, 0.6555, 0.5709], ["La", 0.0984, 0.3694, 0.8925], ["O", 0.0547, 0.7247, 0.6447], ["O", 0.2808, 0.8504, 0.8281], ["B", 0.9687, 0.9844, 0.7277], ["O", 0.0731, 0.4776, 0.8354], ["B", 0.7155, 0.5963, 0.822], ["La", 0.3289, 0.2106, 0.7819], ["O", 0.6492, 0.3427, 0.5385], ["O", 0.2076, 0.6261, 0.5233], ["O", 0.3252, 0.5802, 0.7913], ["B", 0.506, 0.1201, 0.7238], ["La", 0.9172, 0.4253, 0.8047], ["O", 0.5754, 0.4673, 0.9058], ["La", 0.5625, 0.892, 0.7328], ["O", 0.0547, 0.5021, 0.613], ["O", 0.5149, 0.6237, 0.9654], ["La", 0.7003, 0.2819, 0.6067], ["O", 0.006, 0.626, 0.7018], ["O", 0.6944, 0.6574, 0.4824], ["O", 0.5435, 0.702, 0.747], ["O", 0.9225, 0.9507, 0.6915], ["O", 0.5777, 0.1372, 0.6048], ["B", 0.1357, 0.5582, 0.9574], ["O", 0.6409, 0.8503, 0.7942], ["O", 0.4204, 0.6784, 0.8818], ["O", 0.2995, 0.4061, 0.756], ["O", 0.8293, 0.4183, 0.5845], ["O", 0.0032, 0.756, 0.8565], ["B", 0.7267, 0.5458, 0.6526], ["O", 0.8332, 0.5481, 0.6371], ["O", 0.5313, 0.1969, 0.5253], ["O", 0.8612, 0.4045, 0.4733], ["O", 0.866, 0.2095, 0.814], ["O", 0.418, 0.7105, 0.5971], ["O", 0.4721, 0.8465, 0.6432], ["O", 0.4276, 0.2017, 0.7214], ["La", 0.0322, 0.0912, 0.7984], ["La", 0.215, 0.8751, 0.7428], ["La", 0.6684, 0.9813, 0.9086], ["O", 0.0456, 0.5545, 0.4963], ["O", 0.8656, 0.8462, 0.4799], ["O", 0.9038, 0.984, 0.7602], ["O", 0.5779, 0.1125, 0.8761], ["B", 0.0869, 0.6861, 0.6812], ["B", 0.8414, 0.8311, 0.9483], ["O", 0.7352, 0.9077, 0.6853], ["La", 0.2326, 0.9866, 0.5187], ["O", 0.0175, 0.9508, 0.501], ["O", 0.831, 0.873, 0.6107], ["La", 0.616, 0.9829, 0.6328], ["O", 0.232, 0.4993, 0.9626], ["O", 0.8176, 0.2807, 0.6631], ["O", 0.3935, 0.8573, 0.9775], ["O", 0.372, 0.4429, 0.485], ["O", 0.977, 0.5931, 0.7719], ["O", 0.1211, 0.6317, 0.989], ["La", 0.9079, 0.6248, 0.9005], ["O", 0.6061, 0.6055, 0.8321], ["O", 0.1573, 0.2698, 0.7072], ["La", 0.3972, 0.1509, 0.8967], ["O", 0.3937, 0.07, 0.538], ["O", 0.4743, 0.2661, 0.9501], ["La", 0.337, 0.3501, 0.6864], ["O", 0.2277, 0.5859, 0.6042], ["O", 0.2189, 0.2266, 0.8966], ["O", 0.1324, 0.2424, 0.7764], ["O", 0.0025, 0.948, 0.845], ["La", 0.4351, 0.4578, 0.9487], ["B", 0.5946, 0.6752, 0.4997], ["B", 0.6277, 0.2528, 0.5155], ["O", 0.7907, 0.6544, 0.8436], ["O", 0.6354, 0.6056, 0.5653], ["B", 0.954, 0.6491, 0.7391], ["O", 0.7651, 0.5531, 0.9419], ["O", 0.291, 0.2654, 0.4978], ["O", 0.7036, 0.6249, 0.678], ["B", 0.3399, 0.3589, 0.5096], ["O", 0.6588, 0.461, 0.6419], ["O", 0.0048, 0.9495, 0.5985], ["O", 0.237, 0.0052, 0.9487]]}, "definitions": "The barrier for holes is the channel's valence edge less the insulator's, and that for electrons is the insulator's conduction edge less the channel's. By our own rule, the glass's valence edge passes over one filled level for every 20 anions, which in oxides usually puts it 0.2 to 0.7 eV under the highest, and with nitrogen can put it further. Its conduction edge passes over up to as many empty levels that are spread over fewer than ten atoms.", "run_times": ["r²SCAN and HSE06 on the channel's crystal in our DFT code (8 atoms): 64 s on 16 vCPUs (AMD EPYC).", "melt, quench and vibrations of the glass with PET-MAD, 6 runs (105 atoms): 2,543 to 3,599 s each on 4 vCPUs (AMD EPYC).", "r²SCAN relaxation of the glass in our DFT code, 6 runs (105 atoms): 509 to 1,582 s each on 16 vCPUs (AMD EPYC, Intel Xeon).", "levels of the glass in our DFT code, once with HSE06 and twice with dielectric-dependent PBE0, 6 runs (105 atoms): 310 to 677 s each on 16 vCPUs (AMD EPYC, Intel Xeon).", "melt and quench of the insulator on the channel with PET-MAD, 10 runs (260 atoms): 975 to 1,771 s each on 16 vCPUs (AMD EPYC).", "r²SCAN relaxation of the stack in our DFT code, 10 runs (260 atoms): 369 to 1,044 s each on 16 vCPUs (AMD EPYC, Intel Xeon)."]}